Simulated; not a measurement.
{"formula": "AgCu3F9", "space_group": "P2_1/m", "property": "surface energy and work function", "of": {"face": "(0 1 0)", "terminations": ["AgF3, with 3 F at 1.52 Å beneath it as cut", "3 F, with 3 Cu at 0.36 Å beneath it as cut"]}, "method": {"name": "r²SCAN on a slab", "program": "dft", "known_error": "In our r²SCAN tests on four faces of Fe and Ni, work functions were 0.25 to 1.0 eV too low, and Fe's mean surface energy matched measurement; other magnets' are untested."}, "notes": ["The slab was started in the crystal's magnetic order, and no other was tried at the face.", "The surface stress is rough: in our test on one face of a metal, it went from 0.8 to 1.9 N/m with the mesh and the thickness.", "The moments are sizes, for each element's outermost atoms, however deep those lie. Each is within a sphere whose radius is about 0.4 of its atom's shortest bond, so a change in that bond at the face changes the value by that alone.", "The cut breaks 7.2 Ag–F (2.41 to 2.55 Å) and 7.2 Cu–F (1.93 to 1.96 Å) bonds per nm², for the two new faces together.", "The slab's two sides differ, so its energy and stress are their means, and any pair of numbers is in the order of the terminations.", "The slab is bare and stoichiometric. A learned potential (PET-OMat) chose its cut and starting positions, from which r²SCAN relaxed it, with its middle held. A reconstruction may have been missed, and no other thickness was tried.", "The remaining notes are on the crystal's structure and ground state.", "A non-collinear magnetic order, of which none was calculated, may be lower.", "Without a U, r²SCAN can turn an insulating oxide or halide with moments into a metal.", "r²SCAN can give a metal moments that are too large, or that the real one lacks, and can choose the wrong order."], "caution": "The crystal's structure or ground state is in some doubt; see the notes after the results.", "values": {"mean_surface_energy_J_per_m2": 0.49, "work_function_eV": [7.9, 6.97], "mean_tensile_surface_stress_averaged_over_directions_N_per_m": 0.5, "outer_atoms_move_out_from_slab_middle_A": [{"Ag": -0.27, "F": -0.2}, {"F": 0.13}], "moment_within_spheres_of_topmost_atoms_μB": [{"Cu": 1.06}, {"Cu": 0.86}], "their_moment_within_spheres_in_the_crystal_μB": [{"Cu": 1.02}, {"Cu": 1.02}]}, "structure": {"cell": {"a": 5.288, "b": 7.487, "c": 7.912, "beta": 94.61}, "sites": [["Ag", "2e", 0.0322, 0.25, 0.4247], ["Cu", "2a", 0, 0, 0], ["Cu", "4f", 0.4661, 0.003, 0.6882], ["F", "2e", 0.0888, 0.25, 0.9907], ["F", "2e", 0.359, 0.25, 0.6618], ["F", "2e", 0.4408, 0.25, 0.3053], ["F", "4f", 0.1601, 0.5482, 0.7956], ["F", "4f", 0.2704, 0.5439, 0.4719], ["F", "4f", 0.3133, 0.5504, 0.1235]], "relaxed_in": "r²SCAN", "starting_structure": "a calculated one from the Alexandria database", "slab": {"atoms": 52, "thickness_A": 15.0, "surface_cell": {"a": 5.29, "b": 7.91, "gamma": 85.4}}}, "ground_state": {"method": "r²SCAN", "program": "dft", "energy_above_hull_meV_per_atom": 9, "magnetic_order": "ferrimagnetic", "kind_of_order_is_decided_in_this_method": false}, "notes_on_the_results": {"notes": ["Another cut of this face gives 0.52 J/m², as the mean of its two sides.", "The remaining notes are on the crystal's structure and ground state.", "The magnetic order is undecided, since the lowest states are too close to rank with confidence."]}, "run_times": {"this_property": ["The learned potential PET-OMat, first guess at the structure, which DFT may not use (26 atoms): 15 s on 4 vCPUs (AMD EPYC).", "The learned potential PET-OMat, screening and relaxations of candidate slabs, 4 runs: from 73 s (at most 96 atoms, 1 face) to 3.6 min (at most 96 atoms, 10 faces) on 16 vCPUs, summing to 9.6 min.", "r²SCAN relaxation in a fixed cell, 5 runs (spin-polarised, cell with vacuum): from 4.2 min (52 atoms, 35 k-points, 7 steps) to 11 min (52 atoms, 35 k-points, 8 steps) on 16 vCPUs (Intel Xeon), summing to 38 min.", "r²SCAN single point, 8 runs (spin-polarised): from 71 s (26 atoms, 792 k-points) to 15 min (52 atoms, 77 k-points, cell with vacuum) on 16 vCPUs, summing to 44 min.", "Together these used 24 vCPU-hours.", "These runs were for 5 cuts of its faces together."]}}